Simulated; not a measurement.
{"formula": "SrB2O4", "space_group": "Pbcn", "property": "point defect", "of": {"defect": "V on Sr's site"}, "method": {"name": "r²SCAN supercell at one k-point, searched from several starting structures in PBEsol, corrected for its size, and set against HSE06's band edges", "program": "VASP 6.6.1, with our DFT code for the band edges and the permittivity, and pydefect 0.10.1 for the correction", "known_error": "Twenty-nine levels of Ti to Cu, nearly all in tetrahedral semiconductors, were 0.2 eV from measured ones on average, but both in gaps of over 3.5 eV were 0.8 too high; formation energies were 0.5 eV off for Schottky and Frenkel pairs, nearly all in halides, and a like calculation of neutral oxygen vacancies was 0.8 eV off."}, "notes": ["Charges from +3 to −1 were calculated, in a supercell of 112 atoms whose images lie 10.9 Å apart. There, at one mean-value k-point, away from Γ, VASP relaxed 24 defect structures with PBEsol, and then, with r²SCAN, the best at each charge that the defect held. A relaxation stops, often at its first step in the second functional, once it is predicted to gain under 4 meV more in the first or 8 meV in the second, and that gain is counted. One that runs out of steps may have up to 50 meV left. The size correction (after Kumagai and Oba) uses a static permittivity of 5.4 to 7.4 by axis.", "Only the nearest neighbours are listed, so longer bonds may be left out.", "The remaining notes are on the crystal's structure and ground state.", "A real form can lie above another if it is made at high pressure or temperature. DFT can also misrank two forms, as r²SCAN puts rutile above anatase, and hcp Co above bcc.", "The gap in r²SCAN is typically 20 to 30% too narrow, by our tests."], "caution": "Some of these results are doubtful; see the notes after them.", "values": {"stable_charges": null, "transition_levels": null, "formation_energy_with_fermi_level_at_valence_band_top_eV": null, "formation_energy_with_fermi_level_in_mid_gap_eV": null}, "structure": {"cell": {"a": 12.033, "b": 4.343, "c": 6.583}, "sites": [["Sr", "4c", 0, 0.2382, 0.25], ["B", "8d", 0.1943, 0.3305, 0.6262], ["O", "8d", 0.091, 0.2364, 0.5944], ["O", "8d", 0.2112, 0.3503, 0.1471]], "relaxed_in": "r²SCAN", "starting_structure": "a measured one from the Crystallography Open Database"}, "ground_state": {"method": "r²SCAN", "program": "our DFT code", "energy_above_hull_meV_per_atom": 7, "magnetic_order": "none"}, "notes_on_the_results": {"notes": ["The band edges are HSE06's, by our DFT code, 6.8 eV apart. Aligned by the mean electrostatic potential, HSE06's valence-band top lies 0.86 eV below r²SCAN's, and its conduction-band bottom 0.35 eV above r²SCAN's, whose gap is 5.62 eV with the supercell's settings. Unless it is said below, a deep level stays put while those edges move, so its depth changes by that edge's shift.", "The defect's levels aren't settled, since at a charge of +3 and +1 a run didn't finish or didn't settle.", "The study goes on without counting those runs of the defect, so none of the numbers below is settled. That leaves no calculated state at a charge of +3, though one there may be stable. It may lie far lower, so any formation energy below may be far too high, and any charge beyond those that were calculated is a guess. As the Fermi level rises through the gap, the defect's charge goes from +2 to +1, then 0. (+2/+1) lies 1.34 eV above the valence-band top and 5.49 eV below the conduction-band bottom. (+1/0) lies 3.51 eV above the valence-band top and 3.32 eV below the conduction-band bottom.", "At a charge of +2, with one unpaired electron and 89% of the atoms' spin on one V, it has 6 O at 1.82 to 2.82 Å, where Sr had 8 O at 2.52 to 2.73 Å (of which 2 O are now 3.30 Å away), and lies 0.6 Å off the site, and 2 O atoms have moved 0.8 Å towards the defect's site. At a charge of +1, with two unpaired electrons and 97% of the atoms' spin on one V, it has 6 O at 1.96 to 2.80 Å, where Sr had 8 O at 2.52 to 2.73 Å (of which 2 O are now 3.29 Å away), and lies 0.5 Å off the site. At a charge of 0, with three unpaired electrons and 99% of the atoms' spin on one V, it has 6 O at 2.15 to 2.77 Å, where Sr had 8 O at 2.52 to 2.73 Å (of which 2 O are now 3.10 Å away), and lies 0.3 Å off the site.", "Formation energy, not settled: 1.87 eV with the Fermi level in mid-gap (−2.89 eV at the valence-band top and 1.96 eV at the conduction-band bottom), under the conditions of growth that favour the defect most, with chemical potentials, counted from the elements at 0 K, of −0.88 eV for V and −3.10 eV for Sr, in equilibrium with solid SrB₄O₇ from the Materials Project, solid VB from the Materials Project and solid V₃BO₆ from the Materials Project. Where the energy is below zero, the defect would form until it had moved the Fermi level.", "At a charge of 0 the defect can capture a hole from the valence-band top, which frees 3.51 eV. Its luminescence isn't settled, since its levels aren't, so these numbers are only for information. The atoms then move, by 3.2 amu^½ Å in mass-weighted distance, and give 1.53 eV to phonons, so the emission peaks at 1.98 eV. Of that relaxation, 0.38 eV is the correction for the cell's size, mostly for the ions' polarisation beyond it. The motion and its forces are only those within the cell. By the forces that set off that motion, the phonons' mean energy is 72 meV, and so the Huang–Rhys factor is 21. That makes the band 0.79 eV wide at half its height in the cold, and 0.83 eV at 300 K. The two states' parabolas cross 0.64 eV up, which is the classical barrier to capture without light. Any error in HSE06's gap passes into these energies.", "At a charge of +3, +1 and −1 at least one starting structure didn't settle, or rearranged the whole cell, and is left out. Where V has a partly filled d or f shell, its levels are less sure, since r²SCAN misplaces such a shell.", "The remaining notes are on the crystal's structure and ground state.", "The crystal lies 7 meV per atom above another structure of this formula, one built by analogy with a form of SrB₂S₄, in space group P2_1/c."]}, "run_times": {"this_property": ["Our DFT code, r²SCAN single point (28 atoms, 24 k-points): 12 s on 4 vCPUs (Intel Xeon 6975P-C).", "Our DFT code, HSE06 single point with band energies (28 atoms, 30 k-points, bands at 1 k-point): 88 s on 16 vCPUs (AMD EPYC).", "Our DFT code, r²SCAN single point with band energies (28 atoms, 64 k-points, bands at 4 k-points): 18 s on 4 vCPUs (AMD EPYC).", "Our DFT code, r²SCAN DFPT Γ-point phonons, permittivity and Born charges with their ground state (28 atoms, 24 k-points, further k-points of its own for the field's response): 5 s on one H100 GPU.", "pydefect, finite-size charge corrections, 17 runs: 2 to 4 s each on 4 vCPUs (AMD EPYC), summing to 41 s.", "Its runs, timed or not, include those on the perfect crystal, and any on an element, but not those behind its hull of competing phases."]}}